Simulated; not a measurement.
{"formula": "LaGa2Sn", "space_group": "P4/mmm", "property": "plasma frequency and Fermi velocity", "method": {"name": "r²SCAN", "program": "The DFT code and BoltzTraP2 26.3.1", "known_error": "In our tests on 28 metals, its plasma frequencies missed the measured ones by 13% in the median and were mostly too high, most of all in the magnets Fe and FeSn, at 1.7 and 2.6 times the measured."}, "notes": ["BoltzTraP2 interpolated the bands from 1276 irreducible k-points. The sums over the Fermi surface are at 300 K, without spin–orbit coupling. The plasma frequency is Drude's, unscreened. All electrons are taken to have one mean free path λ, which isn't calculated. Correlations that make electrons heavier are left out.", "The remaining notes are on the crystal's structure and ground state.", "r²SCAN puts grey tin, the reference for Sn, about 0.1 eV per atom too far below white tin, the metal (against the real difference in Mehl et al., arXiv:2010.07168). So a metal's formation energy can be about 0.1 eV too high for each Sn atom, as our fit to measured intermetallics also finds, with a wide scatter. That changes its energy above the hull only where elemental Sn is a competing phase."], "structure": {"cell": {"a": 4.636, "c": 4.439}, "sites": [["La", "1a", 0, 0, 0], ["Ga", "2e", 0, 0.5, 0.5], ["Sn", "1c", 0.5, 0.5, 0]], "relaxed_in": "r²SCAN", "starting_structure": "a calculated one from the Alexandria database"}, "values": {"plasma_frequency_eV": 6.57, "rms_fermi_velocity_1e5_m_per_s": 8.44, "resistivity_times_mean_free_path_1e-16_ohm_m2": 10.4, "lowest_plasma_frequency_eV": 6.46, "highest_plasma_frequency_eV": 6.78, "resistivity_times_mean_free_path_along_best_axis_1e-16_ohm_m2": 9.72, "resistivity_times_mean_free_path_along_worst_axis_1e-16_ohm_m2": 10.8}, "ground_state": {"method": "r²SCAN", "program": "dft", "energy_above_hull_meV_per_atom": 132, "magnetic_order": "none"}, "notes_on_the_results": {"notes": ["The plasma frequency is 6.46 eV in the ab plane and 6.78 along c, with a root mean square of 6.57. On their own k-mesh, these sums have 0.55 states per eV and atom at the Fermi level.", "The resistivity times λ is 10.8 × 10⁻¹⁶ Ω m² in the ab plane and 9.72 along c, with a harmonic mean of 10.4."]}, "run_times": {"this_property": ["r²SCAN single point with band energies, 6 runs (4 atoms, 432 k-points): from 7 s (bands at 84 k-points) to 15 s (bands at 498 k-points) on 4 vCPUs (AMD EPYC), summing to 68 s.", "r²SCAN single point with band energies (4 atoms, 432 k-points, bands at 1,276 k-points): 9 s on 16 vCPUs (AMD EPYC).", "BoltzTraP2, band interpolation and Boltzmann transport, 4 runs (4 atoms, 4 bands): from 7 s (84 irreducible k-points) to 22 s (1,276 irreducible k-points) on 4 vCPUs (AMD EPYC), summing to 44 s.", "Together these used 9.9 vCPU-minutes."]}}